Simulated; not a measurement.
{"formula": "BaPtGe", "space_group": "P2_13", "property": "Seebeck coefficient against doping and temperature", "of": {"carriers": "electrons"}, "method": {"name": "Boltzmann equation at a constant relaxation time, on r²SCAN's bands with spin–orbit coupling", "program": "The DFT code and BoltzTraP2 26.3.1", "known_error": "In our tests on six undoped semimetals at 300 K, it had the wrong sign in four, and missed the measured coefficients by 9 to 177 μV/K. In later tests with the DFT code on ScAs and WSi₂, whose bands overlap by over 1 eV, it had the right signs, and missed their small coefficients by up to 7 μV/K. Our only test on a doped crystal whose bands overlap by over 0.1 eV in r²SCAN was Cu₃SbSe₄, which is really a semiconductor, and there it missed measured coefficients by up to 340 μV/K."}, "notes": ["Each mass is that of one parabolic band with as many electrons and the same conductivity or Seebeck coefficient. Those are of the electrons alone, and count the undoped crystal's own among them.", "While one sign of carrier conducts, the coefficient depends on how the relaxation time changes with energy, and not on its length. The second set of values has scattering in proportion to the density of states, which in doped crystals missed measurements by more, nearly always falling short, and sometimes had the wrong sign. Among undoped semimetals it had the measured sign in CoSi, NbP, NbAs, TaAs and ScAs, but on r²SCAN's bands not in Fe₂VAl.", "Doping only moves the Fermi level in the static crystal's bands, which is crude at 10²¹ per cm³. Phonon drag and polarons are left out, and whether the crystal can be so doped or so heated isn't calculated."], "caution": "Some of these results are doubtful; see the notes after them.", "structure": {"cell": {"a": 6.79}, "sites": [["Ba", "4a", 0.1123, 0.1123, 0.1123], ["Pt", "4a", 0.8411, 0.8411, 0.8411], ["Ge", "4a", 0.4072, 0.4072, 0.4072]], "relaxed_in": "r²SCAN", "starting_structure": "a measured one from the Crystallography Open Database"}, "values": {"net_doping_per_cm3": [1e+18, 1e+19, 1e+20, 1e+21], "seebeck_coefficient_microvolt_per_K": {"300 K": [6, 6, 6, 4], "600 K": [11, 11, 10, 7], "900 K": [16, 16, 15, 10]}, "seebeck_coefficient_with_scattering_by_density_of_states_microvolt_per_K": {"300 K": [-8, -8, -7, -5], "600 K": [-15, -15, -15, -10], "900 K": [-21, -21, -20, -12]}, "conductivity_over_relaxation_time_1e18_per_ohm_m_s": {"300 K": [110, 110, 110, 99], "600 K": [110, 110, 110, 99], "900 K": [110, 110, 110, 100]}, "undoped_seebeck_coefficient_microvolt_per_K": {"300 K": 6, "600 K": 11, "900 K": 16}, "undoped_seebeck_coefficient_with_scattering_by_density_of_states_microvolt_per_K": {"300 K": -8, "600 K": -15, "900 K": -21}, "undoped_conductivity_over_relaxation_time_1e18_per_ohm_m_s": {"300 K": 110, "600 K": 110, "900 K": 110}, "undoped_carriers_of_each_sign_per_cm3": {"300 K": 1e+21, "600 K": 1e+21, "900 K": 1.1e+21}, "fermi_level_above_the_conduction_band_bottom_eV": {"300 K": [0.28, 0.28, 0.29, 0.42], "600 K": [0.28, 0.28, 0.3, 0.42], "900 K": [0.29, 0.3, 0.31, 0.43]}, "conductivity_mass_in_electron_masses": {"300 K": [0.68, 0.68, 0.68, 0.68], "600 K": [0.69, 0.69, 0.68, 0.69], "900 K": [0.7, 0.7, 0.69, 0.71]}, "seebeck_mass_in_electron_masses": {"300 K": [0.86, 0.86, 0.83, 0.68], "600 K": [0.86, 0.86, 0.84, 0.69], "900 K": [0.83, 0.83, 0.81, 0.67]}, "overlap_of_these_bands_eV": 0.91}, "ground_state": {"method": "r²SCAN", "program": "dft", "energy_above_hull_meV_per_atom": 0, "magnetic_order": "none"}, "notes_on_the_results": {"notes": ["The undoped crystal's own electrons and holes change the coefficient by 10 μV/K or more up to 10²¹ per cm³ at 300 K, up to 10²¹ at 600 K and up to 10²¹ at 900 K, and the second set's often at heavier doping and lower temperature too. Those values, of which some even have their sign reversed, hang on the overlap, and on giving electrons and holes the same relaxation time. HSE06 gives these bands no gap.", "The bands have an overlap of 0.91 eV, against an overlap of 0.78 eV without spin–orbit coupling. A narrow gap or an overlap can change much with the method, and these results with it.", "Within 0.3 eV of their bottom, the conduction bands have minima at a point near k = (0.13, 0.13, 0) (12 valleys, with one spin). Here k is in the reciprocal axes of the conventional cell. Valleys with a barrier of under 15 meV between them count as one. Where the coupling parts the spins, a valley that is named for a point may lie beside it.", "BoltzTraP2 interpolated the bands from 574 k-points that symmetry leaves distinct, and misses further points in and around the overlap by about 4 meV.", "If the real crystal has a gap, even HSE06 may leave it too narrow or closed, since the structure was relaxed without one, which can move the bonds that set it.", "The undoped values hang on the overlap, and the coefficient above all on the assumption that electrons and holes have the same relaxation time. At 300, 600 and 900 K the two sets disagree even in its sign, so the bands alone don't settle it.", "No doping that was calculated gives the coefficient the carriers' own sign, so they have no power factor."]}, "run_times": {"this_property": ["r²SCAN+SOC single point with band energies, 6 runs (12 atoms, 250 k-points): from 41 s (bands at 15 k-points) to 4.2 min (bands at 126 k-points) on 16 vCPUs (AMD EPYC), summing to 14 min.", "BoltzTraP2, band interpolation and Boltzmann transport (12 atoms, 26 bands, 574 irreducible k-points): 12 s on 4 vCPUs (AMD EPYC).", "BoltzTraP2, band interpolation and search for valleys (12 atoms, 26 bands, 574 irreducible k-points): 13 s on 4 vCPUs (AMD EPYC).", "Together these used 3.6 vCPU-hours."]}}